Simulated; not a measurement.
{"formula": "LiFePO4", "space_group": "Pnma", "property": "effective masses", "method": {"name": "r²SCAN+U without spin–orbit coupling or phonons, as the bare bands' conductivity masses, averaged over each edge's carriers at 300 K", "program": "The DFT code and BoltzTraP2 26.3.1"}, "notes": ["A carrier's mass is the harmonic mean over directions.", "The distance to the next band is the least at one k-point, among the states within 0.1 eV of the edge.", "The moments are held in their order, which a real crystal may have lost at 300 K. Another order, even of nearly the same energy, can halve or double a heavy mass.", "Values are capped at 50 mₑ. A heavier mass is only rough, and the interpolation's noise can make it far too light.", "These masses can depend strongly on the U, and with the same U two codes differed by a quarter in one of our tests. Real carriers in such a crystal may hop as small polarons, which are left out.", "Coordinates of k are in the reciprocal axes of the conventional cell.", "The remaining notes are on the crystal's structure and ground state.", "In our tests on oxides, the gap in r²SCAN with a U missed measured ones by 0.5 eV on average, and was about as often too wide as too narrow.", "r²SCAN+U can choose the wrong magnetic order, or give one to a crystal that really has none."], "caution": "Some of these results are doubtful; see the notes after them.", "structure": {"cell": {"a": 10.16, "b": 6.158, "c": 4.757}, "sites": [["Li", "4c", 0.2127, 0.25, 0.493], ["Fe", "4a", 0, 0, 0], ["P", "4c", 0.4021, 0.25, 0.9228], ["O", "4c", 0.0449, 0.25, 0.71], ["O", "4c", 0.4111, 0.25, 0.2483], ["O", "8d", 0.1625, 0.5447, 0.3045]], "relaxed_in": "r²SCAN+U (U = 2.5 eV on Fe)", "starting_structure": "a calculated one from the Materials Project"}, "values": {"electron_mass_mₑ": 38, "electron_masses_by_direction_mₑ": {"along c": 14, "along b": "over 50", "along a": "over 50"}, "electron_density_of_states_mass_mₑ": 24, "effective_density_of_conduction_states_at_300_K_per_cm3": 3e+21, "conduction_bottom_at": "zone-boundary point k = (0, 0.5, 0)", "distance_to_the_next_conduction_band_of_its_spin_eV": 0.0, "hole_mass_mₑ": 39, "hole_masses_by_direction_mₑ": {"along c": 16, "along a": "over 50", "along b": "over 50"}, "hole_density_of_states_mass_mₑ": 23, "effective_density_of_valence_states_at_300_K_per_cm3": 2.8e+21, "valence_top_at": "Γ", "distance_to_the_next_valence_band_of_its_spin_eV": 0.0}, "ground_state": {"method": "r²SCAN+U", "program": "dft", "energy_above_hull_meV_per_atom": 65, "magnetic_order": "antiferromagnetic"}, "notes_on_the_results": {"notes": ["Electrons, whose edge lies at the zone-boundary point k = (0, 0.5, 0): 13.6 mₑ along c, 190 along b and 2300 along a, with a harmonic mean of 37.9. Their density-of-states mass, with all bands and valleys, is 24.3 mₑ. At the edge's own wavevector, the next band of its spin lies 0.01 eV higher. Among the states within 0.1 eV of the edge, that vertical distance falls to zero.", "The valence band comes within 0.02 eV of its top at the zone-boundary point k = (0, 0.5, 0) too.", "Holes, whose edge lies at Γ: 15.8 mₑ along c, 89 along a and 410 along b, with a harmonic mean of 39.0. Their band comes within 0.02 eV of that edge at the zone-boundary point k = (0, 0.5, 0), where the gap counts as direct. Their density-of-states mass, with all bands and valleys, is 23.1 mₑ. At the edge's own wavevector, the next band of its spin lies 0.02 eV lower. Among the states within 0.1 eV of the edge, that vertical distance falls to zero.", "The remaining notes are on the crystal's structure and ground state.", "The crystal lies 65 meV per atom above another structure of this formula, a measured one (COD 4001845) in space group Pnma too but with its atoms arranged differently.", "In rougher runs, whose k-points may differ, another magnetic order lies only 1.6 meV per Fe above the one that is given, and has a gap in r²SCAN+U that is about 0.5 eV narrower."], "on_the_method": {"known_error": "We have no test on magnets or on bands as narrow as its electrons' and holes', whose masses depend strongly on the functional and the U, and whose real carriers often hop as small polarons."}}, "run_times": {"this_property": ["r²SCAN+U single point with band energies, 4 runs (28 atoms, 120 k-points, spin-polarised): from 34 s (bands at 68 k-points) to 63 s (bands at 320 k-points) on 16 vCPUs (AMD EPYC), summing to 3.3 min.", "BoltzTraP2, band interpolation and Boltzmann transport (28 atoms, 12 bands, 92 irreducible k-points): 5 s on 4 vCPUs (Intel Xeon).", "Together these used 53 vCPU-minutes."]}}